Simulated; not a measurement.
{"material": "amorphous Sn₈Se₉₂", "family": "selector and phase-change alloys", "design": {"base": "Se", "second": "Sn", "second_percent": 8, "third": null, "third_percent": 0, "fourth": null, "fourth_percent": 0}, "nominal_atomic_percent": {"Se": 92.0, "Sn": 8.0}, "method": "One cell of this glass, which learned potentials quenched from the melt and DFT then relaxed. One cell's values scatter about the glass's. The melts were cooled under a load, which was chosen to bring six trial glasses near their measured densities. So fast a quench leaves more disorder than a real glass has, and the composition may really crystallise or unmix. VASP then calculated the cells in r²SCAN+rVV10 at one k-point, without spin. A cell counts as relaxed if no force is over 0.15 eV/Å. A learned potential proposes how the ions follow a strain or a field, and directions in which it slides are pinned. That can leave one cell's modulus a fifth too high. The moduli are Voigt's averages, an upper bound. Neighbours are counted within 0.4 Å of the sum of their covalent radii but not across four-membered rings, and their means are over the atoms. The mean bond length averages each kind of bond's median. The formation energy is from the elements' crystals and molecules, whose runs had their own cutoff and k-meshes, with no correction. The electrons' responses are plain r²SCAN's. The spectrum is of independent electrons on a finer mesh, with the empty bands raised by HSE06's shift. Tauc's line is fitted where α is 100,000 to 400,000 per cm. The index is at 1550 nm, from that spectrum alone. The index leaves out the defects' absorption, below the Tauc gap or under 0.25 eV in r²SCAN. A nearly gapless cell's index can be a fifth from the others'.", "check_against_measurements": {"summary": "Against measurements on chalcogenide films and glasses, this method's mean error, and its root-mean-square error in a change, were: density 3% low and 4% (32 cases, and 1 with no value); Young's modulus 14% low and 20% (32 cases); index 7% high and 11% (18 cases); dielectric constant κ 4% high and 24% (8 cases, and 2 with no value); Tauc gap 22% low and 29% (27 cases). Over amorphous materials of all sorts, they were 1% high and 2% for 50 bond lengths, and 1% high and 13% for 53 coordination numbers. Between like materials the Tauc gap did no better than predicting no change. There were too few cases to judge dielectric constant κ. No formation energy or thermal conductivity was compared.", "properties": {"density": {"bar": "met", "least_change_taken_as_resolved": "10%"}, "Young's modulus": {"bar": "missed, with an error in a change of 20%, against a bar of 13% and 44% for predicting no change", "least_change_taken_as_resolved": "22%"}, "refractive index": {"bar": "missed, with an error in a change of 11%, against a bar of 3.5% and 22% for predicting no change", "least_change_taken_as_resolved": "13%"}, "mean bond length": {"bar": "missed, with an error in a change of 2.7% among films, against a bar of 2% and 22% for predicting no change", "least_change_taken_as_resolved": "4%"}, "mean coordination number": {"bar": "missed, with an error in a change of 13% (15% among films), against a bar of 10% and 69% for predicting no change", "least_change_taken_as_resolved": "17%"}}, "failed": {"Tauc gap, between like materials": "an error in a change of 29%, against a bar of 9% and 24% for predicting no change"}}, "atoms_in_the_cell": {"Se": 92, "Sn": 8}, "density_g_per_cm3": 4.348, "youngs_modulus_gpa": 13.624, "mean_coordination": 2.16, "mean_bond_length_angstrom": 2.422, "formation_energy_ev_per_atom": 0.001, "static_dielectric_constant": 9.217, "refractive_index": 2.665, "tauc_gap_ev": 1.289, "bulk_modulus_gpa": 11.291, "shear_modulus_gpa": 5.244, "electronic_dielectric_constant": 7.003, "hse06_gap_between_levels_at_gamma_ev": 1.955, "failures": [], "structure_from_the_learned_potential": {"cubic_cell_side_angstrom": 14.538, "positions_angstrom": {"Se": [[11.101, 2.89, 1.732], [4.542, 2.571, 13.276], [5.578, 3.503, 5.513], [1.166, 13.015, 0.665], [5.609, 13.111, 5.253], [13.489, 13.011, 3.662], [7.556, 12.775, 13.65], [5.288, 1.463, 2.556], [3.046, 9.258, 1.273], [14.075, 6.397, 9.666], [1.81, 1.719, 6.203], [13.364, 5.137, 4.314], [3.106, 11.058, 9.481], [11.703, 14.268, 4.406], [10.408, 4.545, 13.262], [13.587, 8.675, 11.864], [9.939, 9.724, 11.399], [3.482, 0.459, 7.428], [9.582, 12.655, 1.793], [8.335, 9.156, 0.719], [13.874, 2.872, 4.543], [6.906, 2.166, 12.878], [10.717, 5.926, 11.396], [5.271, 6.765, 2.568], [10.129, 13.737, 10.431], [4.688, 4.674, 14.293], [0.245, 8.48, 13.848], [4.133, 13.11, 12.523], [2.282, 10.038, 11.41], [7.911, 10.852, 11.061], [9.031, 2.43, 2.697], [6.715, 2.277, 9.122], [1.595, 4.075, 1.829], [4.193, 5.725, 8.757], [10.601, 6.527, 7.036], [5.45, 11.73, 13.925], [2.394, 6.037, 5.091], [4.844, 12.495, 10.398], [0.465, 2.18, 2.521], [2.897, 3.13, 9.823], [8.25, 7.052, 14.241], [0.025, 8.99, 3.749], [8.968, 4.98, 7.809], [0.026, 10.675, 11.084], [9.954, 2.441, 12.401], [6.841, 0.813, 11.035], [3.497, 12.883, 6.409], [8.853, 14.348, 7.269], [9.165, 6.119, 3.817], [9.705, 8.607, 7.541], [13.568, 13.698, 1.34], [2.59, 0.891, 10.493], [6.438, 9.08, 11.665], [0.226, 4.847, 0.065], [14.113, 5.187, 7.641], [13.027, 5.214, 11.363], [11.806, 12.636, 9.227], [10.761, 13.665, 12.692], [7.467, 3.358, 1.215], [7.166, 10.988, 7.939], [11.758, 10.581, 14.411], [13.486, 1.988, 9.545], [11.309, 2.446, 6.876], [6.492, 7.483, 5.945], [0.448, 13.063, 7.297], [13.859, 11.032, 7.053], [2.638, 10.844, 3.011], [1.415, 4.378, 12.607], [12.602, 8.099, 4.758], [7.325, 7.402, 10.287], [10.912, 9.689, 9.258], [3.808, 14.233, 2.762], [12.006, 6.878, 0.904], [5.327, 8.93, 1.512], [11.935, 1.129, 12.851], [3.75, 8.07, 8.807], [13.971, 10.411, 0.485], [9.72, 12.907, 4.069], [2.343, 6.423, 11.973], [6.624, 0.501, 7.622], [2.665, 0.257, 0.687], [0.655, 9.276, 7.865], [9.432, 1.605, 5.828], [3.701, 9.91, 4.857], [1.193, 1.101, 12.43], [4.687, 6.195, 12.548], [0.239, 13.535, 11.987], [4.301, 3.373, 3.487], [11.08, 9.727, 4.079], [6.818, 11.148, 5.596], [10.408, 3.473, 8.807], [7.958, 14.212, 0.903]], "Sn": [[10.774, 8.982, 1.619], [11.32, 5.259, 2.742], [13.969, 14.035, 9.541], [6.241, 8.544, 8.255], [0.868, 3.028, 8.218], [4.638, 5.748, 6.25], [1.706, 8.457, 5.616], [7.562, 5.846, 1.847]]}}, "structure_relaxed_by_dft": {"cubic_cell_side_angstrom": 14.639, "positions_angstrom": {"Se": [[11.143, 2.915, 1.947], [4.838, 2.195, 13.751], [5.668, 4.053, 4.97], [0.516, 13.448, 0.563], [5.898, 13.341, 5.223], [13.174, 13.088, 3.568], [7.832, 12.57, 13.999], [4.755, 1.084, 3.037], [2.868, 8.523, 0.52], [14.435, 6.525, 9.821], [1.801, 2.149, 5.975], [13.241, 5.289, 4.558], [3.371, 11.186, 9.798], [11.642, 14.339, 4.726], [10.825, 4.482, 13.532], [13.672, 8.819, 11.761], [10.228, 9.858, 11.167], [3.803, 1.107, 6.887], [9.596, 12.418, 2.352], [8.169, 8.84, 0.89], [13.808, 3.012, 4.578], [7.209, 1.738, 13.549], [11.003, 5.857, 11.626], [5.234, 6.669, 2.672], [10.509, 13.963, 10.547], [4.908, 4.426, 14.456], [14.338, 8.709, 14.05], [4.227, 12.986, 13.147], [2.219, 10.12, 11.469], [8.117, 10.92, 11.137], [9.21, 2.29, 3.098], [6.964, 1.908, 9.898], [1.415, 4.351, 1.85], [4.036, 5.852, 8.6], [10.806, 6.611, 7.13], [5.722, 11.555, 14.352], [2.277, 6.511, 4.88], [4.897, 12.751, 10.956], [0.052, 2.507, 2.416], [3.168, 3.191, 9.604], [8.281, 6.706, 14.559], [14.525, 9.253, 3.395], [9.238, 5.029, 8.006], [14.588, 10.838, 11.093], [10.398, 2.313, 12.811], [7.3, 0.356, 11.699], [3.62, 13.552, 6.009], [8.721, 14.17, 7.71], [9.102, 6.095, 4.014], [9.702, 8.634, 7.451], [13.067, 14.137, 1.372], [3.072, 0.847, 9.827], [6.729, 9.088, 11.787], [0.358, 5.069, 14.523], [14.337, 5.436, 7.728], [13.36, 5.278, 11.467], [12.1, 12.893, 9.171], [11.342, 13.732, 12.739], [7.425, 3.003, 1.765], [6.994, 11.05, 8.047], [11.227, 10.576, 14.491], [13.84, 2.203, 9.595], [11.308, 2.092, 7.492], [6.461, 7.668, 5.978], [0.532, 13.627, 7.035], [14.147, 11.52, 6.787], [2.311, 10.534, 1.842], [1.623, 4.246, 12.682], [12.758, 8.385, 4.798], [7.46, 7.462, 10.262], [10.93, 9.981, 8.93], [2.788, 14.526, 3.13], [12.026, 6.9, 1.087], [5.112, 8.337, 0.948], [12.494, 1.113, 12.922], [3.715, 8.203, 8.907], [13.519, 10.725, 0.246], [9.542, 13.039, 4.546], [2.767, 6.187, 12.064], [6.565, 0.228, 8.369], [2.174, 0.419, 0.81], [1.065, 9.865, 7.438], [9.359, 1.43, 6.438], [3.591, 10.401, 3.775], [2.09, 0.803, 12.048], [5.064, 5.651, 12.472], [0.564, 13.678, 11.677], [4.166, 3.385, 3.257], [11.057, 9.81, 4.099], [6.292, 11.127, 5.71], [10.576, 3.602, 9.215], [8.293, 14.053, 1.099]], "Sn": [[10.616, 8.914, 1.715], [11.261, 5.3, 2.924], [14.235, 14.35, 9.364], [6.195, 8.609, 8.344], [1.03, 3.287, 8.172], [4.468, 6.055, 6.083], [1.807, 9.034, 5.086], [7.491, 5.568, 2.09]]}}, "run_times": ["melt and quench on a learned NEP in LAMMPS, and an anneal on PET-MAD-S 1.6, 6 runs (100 atoms): 763 to 1,334 s each on 4 vCPUs (AMD EPYC, Intel Xeon).", "r²SCAN+rVV10 relaxation in VASP, 6 runs (100 atoms): 443 to 2,183 s each on 16 vCPUs (AMD EPYC, Intel Xeon).", "r²SCAN response to a field in VASP, 3 runs (100 atoms): 1,728 to 2,725 s each on 16 vCPUs (AMD EPYC, Intel Xeon).", "r²SCAN+rVV10 force constants in VASP, 3 runs (100 atoms): 449 to 651 s each on 16 vCPUs (AMD EPYC, Intel Xeon).", "r²SCAN+rVV10 elastic constants in VASP, 6 runs (100 atoms): 649 to 924 s each on 16 vCPUs (AMD EPYC, Intel Xeon).", "HSE06 levels in VASP, 4 runs (100 atoms): 155 to 312 s each on 16 vCPUs (AMD EPYC, Intel Xeon).", "r²SCAN optical spectrum in VASP, 4 runs (100 atoms): 427 to 911 s each on 16 vCPUs (AMD EPYC, Intel Xeon).", "r²SCAN response to a field in VASP, with no result: 93 s on 16 vCPUs (AMD EPYC)."]}